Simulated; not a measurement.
{"property": "energy of a planar fault in a random alloy", "host": "AlN", "host_structure": "wurtzite", "alloy": "Al(1−x)Sc(x)N at x = 0.25", "fault": "I2 stacking fault on (0 0 0 1)", "series": ["The I2 stacking fault on (0 0 0 1) in wurtzite Al(1−x)Sc(x)N"], "definition": "The energy is the excess over the same cell before it slips, for each unit of area. It's the mean over six planes, each slipped in turn in its three directions, with no atoms changing places, and so with no segregation. The alloy is taken as random, in the host's structure, and needn't be stable so.", "method": "r²SCAN, with plane waves and PAW, in a leaning periodic cell of 144 atoms with no vacuum, and one fault in its 15 Å. The cell is a special quasirandom one of our own making, with as many guests in each plane, annealed so that their pairs, and the changes in those on slipping, are near a random alloy's. Its volume and c/a and atoms were relaxed. After each slip the atoms and the cell's height relaxed again. The plane waves faded out smoothly about a cutoff of 510 eV, with Gaussian smearing of 0.02 eV, and energies are taken to zero width. It was relaxed on 2×2×1 k-points, and its energy is on 3×3×2. The DFT code's search for lower electronic states ran on each final structure, and included magnetic ones. HSE06 and PBEsol repeated every slip as single points on r²SCAN's structures, at 480 and 480 eV. The structures were scaled by 1.002 for PBEsol, which brings the pure host to that functional's own volume. HSE06 took the coarser mesh, and its energies add r²SCAN's change from that to the finer one. There is no spin–orbit coupling, and no vibration or temperature. r²SCAN took 3 such cells, from different seeds, and the energy is their mean. The other methods took the first alone, and add r²SCAN's change from that to the mean. The details below are the first's.", "known_errors": "The changes from the pure host missed their check against six measured alloys, of Cu, Ag, Ni and Ge. All fell, as measured, but five fell too far, and the median error was 91% (19 mJ/m²). In Cu that can take the energy below zero, where the measured ones stay positive. The one semiconductor was GeSi, whose measured change is within its own error. Real alloys needn't be random. Denser k-meshes moved three metallic alloys' energies by about 2 mJ/m² or less, which is up to a third of a small one. Six pure metals in this short cell were within 3 mJ/m² of their own records, which is 16% for Ag. Dilute cells from different seeds can be alike, and then understate the error.", "fault_energy_mJ_per_m2": {"r2SCAN": 412, "HSE06": 439, "PBEsol": 405}, "agreement": "The methods agree on the sign. They span 34, or 8% of their mean size.", "by_cell_r2SCAN_mJ_per_m2": [415, 408, 412], "by_slip_mJ_per_m2": {"r2SCAN": [403, 406, 408, 398, 408, 405, 411, 387, 413, 440, 420, 441, 425, 432, 457, 409, 409, 403], "HSE06": [431, 433, 435, 426, 436, 433, 439, 415, 440, 466, 446, 467, 453, 459, 485, 437, 437, 431], "PBEsol": [401, 404, 407, 390, 408, 398, 408, 382, 409, 426, 407, 429, 417, 420, 442, 407, 405, 397]}, "standard_deviation_of_single_slips_r2SCAN_mJ_per_m2": 17.5, "at_the_fault_r2SCAN": {"on_the_coarser_mesh_mJ_per_m2": 416, "expansion_along_the_normal_ang": 0.177, "bonds_across_a_plane": {"Al–N": {"count": 27.0, "mean_ang": 1.918}, "N–Sc": {"count": 9.0, "mean_ang": 2.081}}}, "before_the_slip_r2SCAN": {"a_ang": 3.224, "c_ang": 5.005, "a_over_the_host's": 1.0377, "bonds_in_the_cell": {"Al–N": {"count": 216.0, "mean_ang": 1.907}, "N–Sc": {"count": 72.0, "mean_ang": 2.074}}, "mean_bader_charges_e": {"Sc": 1.89, "Al": 2.5, "N": -2.34}, "cell_ang": [[9.673, -5.584, 0.0], [0.0, 11.169, 0.0], [0.0, 0.0, 15.015]], "atoms_ang": ["Sc 1.538 0.878 0.190", "Al 3.328 3.820 0.269", "Al 4.921 0.906 0.293", "Al 6.445 3.786 0.334", "Al 8.113 0.910 0.273", "Al -0.075 9.250 0.308", "Al 1.649 6.543 0.278", "Sc 3.236 -1.904 0.214", "Al 4.837 6.514 0.305", "Al 6.438 -1.858 0.290", "Al 7.962 -4.679 0.280", "Sc -0.032 3.732 0.194", "N 1.412 0.835 2.249", "N 3.339 3.867 2.148", "N 4.870 0.738 2.190", "N 6.448 3.907 2.276", "N 8.273 0.777 2.154", "N -0.042 9.283 2.262", "N 1.661 6.678 2.180", "N 3.209 -1.855 2.303", "N 4.828 6.604 2.235", "N 6.457 -1.897 2.204", "N 8.007 -4.631 2.194", "N -0.082 3.604 2.290", "Sc 3.190 1.855 2.621", "Al 4.829 4.782 2.788", "Sc 6.555 1.821 2.618", "Al 8.083 4.747 2.768", "Al 0.037 7.424 2.767", "Al 1.591 -0.950 2.807", "Al 3.229 7.500 2.821", "Al 4.860 -1.037 2.788", "Al 6.453 -3.713 2.793", "Al 8.059 -1.008 2.804", "Al -0.092 1.809 2.839", "Sc 1.590 4.700 2.822", "N 3.109 1.943 4.699", "N 4.670 4.760 4.694", "N 6.596 1.739 4.669", "N 8.127 4.834 4.661", "N 0.002 7.293 4.658", "N 1.735 -0.838 4.706", "N 3.186 7.471 4.752", "N 4.881 -1.108 4.667", "N 6.465 -3.727 4.721", "N 8.046 -1.001 4.736", "N -0.037 1.864 4.785", "N 1.552 4.638 4.985", "Al 1.596 0.982 5.301", "Al 3.196 3.713 5.300", "Sc 4.824 0.879 5.246", "Sc 6.462 3.740 5.123", "Al 8.110 0.826 5.292", "Sc 0.049 9.295 5.290", "Al 1.593 6.534 5.293", "Al 3.255 -1.831 5.252", "Al 4.820 6.574 5.242", "Al 6.452 -1.904 5.300", "Al 8.050 -4.604 5.351", "Al -0.083 3.672 5.366", "N 1.615 0.967 7.245", "N 3.295 3.562 7.174", "N 4.868 0.940 7.350", "N 6.620 3.604 7.176", "N 8.062 0.878 7.221", "N 0.051 9.322 7.434", "N 1.505 6.655 7.143", "N 3.250 -1.643 7.145", "N 4.933 6.595 7.107", "N 6.405 -1.828 7.217", "N 8.045 -4.676 7.316", "N -0.197 3.620 7.339", "Al 3.256 1.828 7.865", "Sc 4.932 4.639 7.757", "Al 6.494 1.832 7.804", "Al 8.065 4.605 7.798", "Al -0.047 7.404 7.817", "Al 1.680 -0.851 7.816", "Sc 3.231 7.558 7.753", "Al 4.836 -0.886 7.830", "Al 6.421 -3.661 7.757", "Al 7.952 -0.930 7.846", "Al 0.005 1.797 7.844", "Sc 1.609 4.654 7.610", "N 3.293 1.904 9.835", "N 4.876 4.686 9.842", "N 6.446 1.874 9.716", "N 7.906 4.520 9.661", "N -0.004 7.230 9.693", "N 1.800 -0.867 9.704", "N 3.196 7.502 9.856", "N 4.797 -0.906 9.740", "N 6.233 -3.630 9.629", "N 7.864 -0.873 9.790", "N 0.131 1.750 9.782", "N 1.812 4.750 9.704", "Al 1.734 0.892 10.328", "Al 3.291 3.793 10.336", "Al 4.909 0.918 10.289", "Al 6.402 3.672 10.359", "Al 8.011 0.974 10.305", "Sc 0.028 9.267 10.161", "Al 1.640 6.518 10.331", "Al 3.265 -1.833 10.375", "Al 4.778 6.542 10.343", "Al 6.314 -1.871 10.284", "Sc 7.923 -4.694 10.168", "Sc 0.061 3.795 10.179", "N 1.687 0.764 12.243", "N 3.263 3.894 12.236", "N 5.054 0.841 12.209", "N 6.408 3.693 12.278", "N 8.080 1.136 12.200", "N -0.041 9.312 12.269", "N 1.596 6.577 12.240", "N 3.223 -1.876 12.309", "N 4.796 6.514 12.236", "N 6.292 -2.009 12.164", "N 7.828 -4.783 12.233", "N 0.137 3.829 12.275", "Sc 3.337 1.887 12.748", "Al 4.868 4.712 12.808", "Al 6.501 1.897 12.869", "Al 8.007 4.600 12.836", "Al 0.012 7.490 12.813", "Al 1.573 -1.029 12.794", "Al 3.223 7.416 12.778", "Al 4.858 -0.965 12.790", "Al 6.345 -3.770 12.825", "Sc 7.973 -0.877 12.657", "Sc -0.066 1.790 12.625", "Al 1.691 4.761 12.822", "N 3.366 1.937 14.872", "N 4.912 4.699 14.729", "N 6.504 1.911 14.857", "N 8.026 4.628 14.766", "N 0.007 7.417 14.729", "N 1.459 -1.080 14.671", "N 3.254 7.297 14.672", "N 4.947 -0.864 14.673", "N 6.392 -3.710 14.741", "N 7.919 -0.858 14.715", "N -0.191 1.779 14.661", "N 1.750 4.728 14.739"]}, "run_times": ["r²SCAN relaxation of the perfect crystal, in the DFT code (4 atoms): 10 s on 8 vCPUs (AMD EPYC).", "r²SCAN relaxation and single point of the perfect alloy, in the DFT code, 3 runs (144 atoms): 422 to 968 s each on 16 vCPUs (AMD EPYC, Intel Xeon).", "r²SCAN relaxation and single point of the alloy, slipped on one plane, in the DFT code, 54 runs (144 atoms): 271 to 1,341 s each on 16 vCPUs (AMD EPYC, Intel Xeon).", "HSE06 single points on r²SCAN's structures, in the DFT code (144 atoms): 189 s on one H200.", "PBEsol search for the perfect crystal's volume, in the DFT code (4 atoms): 4 s on 8 vCPUs (AMD EPYC).", "PBEsol single points on r²SCAN's structures, in the DFT code, 19 runs (144 atoms): 82 to 101 s each on 16 vCPUs (AMD EPYC)."]}